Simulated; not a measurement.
{"formula": "CdMn2(P2O7)2", "space_group": "P-1", "property": "Bader charges", "method": {"name": "r²SCAN+U (U = 1.7 eV on Mn), with Bader's analysis of the density", "program": "our DFT code", "known_error": "In our tests on over 100 crystals, our DFT code's and VASP's mean charges of an element differed by 0.01 e in the median, and by about 0.3 e at most, in perchlorates, where our DFT code's match a calculation with all the electrons."}, "notes": ["Sites are numbered by element in the order of the structure's list, and are given only where an element's atoms differ by 0.05 e or more.", "A Bader charge is not an oxidation state: in a salt it's usually smaller, and in an alloy it also counts how the atoms share the space.", "Our own script averages the atoms' charges, and gives any maximum of the density on a bond between two like atoms of a non-metal or metalloid to those atoms.", "The remaining notes are on the crystal's structure and ground state.", "In our tests on oxides, the gap in r²SCAN with a U missed measured ones by 0.5 eV on average, and was about as often too wide as too narrow.", "r²SCAN+U can choose the wrong magnetic order, or give one to a crystal that really has none."], "values": {"mean_charges_e": {"Cd": 1.46, "Mn": 1.97, "P": 3.9, "O": -1.5}, "charges_of_unlike_sites_e": {"O1": -1.48, "O2": -1.48, "O3": -1.51, "O4": -1.61, "O5": -1.44, "O6": -1.45, "O7": -1.52}, "mean_basin_volumes_Å3": {"Cd": 15.2, "Mn": 7.9, "P": 2.8, "O": 14.8}}, "structure": {"cell": {"a": 4.757, "b": 7.078, "c": 7.863, "alpha": 85.93, "beta": 85.97, "gamma": 70.81}, "sites": [["Cd", "1a", 0, 0, 0], ["Mn", "1b", 0, 0, 0.5], ["Mn", "1e", 0.5, 0.5, 0], ["P", "2i", 0.0336, 0.3818, 0.2434], ["P", "2i", 0.4027, 0.2044, 0.7247], ["O", "2i", 0.0875, 0.2125, 0.375], ["O", "2i", 0.1, 0.6617, 0.9166], ["O", "2i", 0.2027, 0.0737, 0.7414], ["O", "2i", 0.1989, 0.4298, 0.6747], ["O", "2i", 0.3224, 0.427, 0.2017], ["O", "2i", 0.3778, 0.832, 0.4278], ["O", "2i", 0.4612, 0.7908, 0.1057]], "relaxed_in": "r²SCAN+U (U = 1.7 eV on Mn)", "starting_structure": "a guess, made by putting other elements into another crystal's structure, and relaxing or resizing it with learned potentials"}, "ground_state": {"method": "r²SCAN+U", "program": "our DFT code", "energy_above_hull_meV_per_atom": 0, "magnetic_order": "antiferromagnetic"}, "run_times": {"this_property": ["Our DFT code, r²SCAN+U single point with Bader charges (42 atoms, 96 k-points, spin-polarised): 4.8 min on 16 vCPUs (Intel Xeon)."]}}